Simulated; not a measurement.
{"formula": "MoTe2", "space_group": "C2/m", "property": "band gap", "method": {"name": "HSE06, without phonons or spin–orbit coupling, but for the values that name the coupling", "program": "dft", "known_error": "In our tests HSE06 closed several narrow gaps, of up to 0.3 eV, and an optical one of 0.75 eV. A zero can also be false where the real crystal has a lower symmetry."}, "notes": ["The calculation keeps the crystal's symmetry, so it could miss a gap that needs orbitals or charges to order, or atoms to pair."], "structure": {"cell": {"a": 14.666, "b": 3.48, "c": 6.324, "beta": 102.8}, "sites": [["Mo", "4i", 0.2435, 0, 0.3164], ["Te", "4i", 0.1478, 0, 0.8762], ["Te", "4i", 0.3935, 0, 0.6548]], "relaxed_in": "r²SCAN+rVV10", "starting_structure": "a calculated one from the Alexandria database"}, "values": {"band_gap_eV": 0.0, "band_gap_with_spin_orbit_eV": 0.0}, "measured": ["Measured on MoTe2 (2H hexagonal, P63/mmc): band gap 0.83 eV.", "Measured on MoTe2 (2H, P63/mmc): band gap 1.0 eV.", "Measured on MoTe2 (2H): band gap 1.0 eV (bulk, approximate value)."], "ground_state": {"method": "r²SCAN+rVV10", "program": "dft", "energy_above_hull_meV_per_atom": 17, "band_gap_eV": 0.0, "band_gap_with_spin_orbit_eV": 0.0, "magnetic_order": "none"}, "notes_on_the_results": {"notes": ["The valence and conduction bands overlap, by at least 0.20 eV.", "When HSE06 is made self-consistent with spin–orbit coupling, any gap is still under 0.05 eV.", "The remaining notes are on the crystal's structure and ground state.", "The crystal lies 17 meV per atom above another structure of this formula, a measured one (COD 9009147) in space group P6_3/mmc."]}, "run_times": {"this_property": ["HSE06 single point with band energies (6 atoms, 135 k-points, bands at 7 k-points): 2.3 min on 16 vCPUs (AMD EPYC).", "HSE06 single point (6 atoms, 135 k-points): 63 s on 16 vCPUs (AMD EPYC).", "HSE06+SOC single point with band energies (6 atoms, 135 k-points, bands at 1 k-point): 18 min on 16 vCPUs (AMD EPYC).", "Together these used 5.8 vCPU-hours."]}}